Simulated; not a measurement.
{"formula": "Mn3Am2Sb4S12", "space_group": "C2/m", "property": "band gap", "method": {"name": "HSE06, without phonons or spin–orbit coupling", "program": "our DFT code", "known_error": "We have no test on such magnets, and in our tests on four magnetic dioxides of actinides HSE06 missed the measured gap by 0.3 eV on average."}, "notes": ["Whether the gap is direct is judged in the zone of the magnetic cell, which is twice as large as the crystal's primitive cell and folds its bands.", "With americium this gap may depend on the code: in our one test, of its diiodide, VASP's was 0.4 eV narrower than our DFT code's.", "HSE06 can hold up moments and open a false gap in a compound that is really a metal, as many with one d electron or a mixed valence are.", "HSE06 with spin–orbit coupling isn't set up here for magnets.", "Spin–orbit coupling, which is left out, splits a partly filled f shell, and may change this gap markedly.", "The remaining notes are on the crystal's structure and ground state.", "Nearly all the compounds of Am from which the hull is built are copies of like elements' compounds, so a missing competing phase is likelier than usual.", "A partly filled 5f shell has several states in r²SCAN, and a calculation can end in one that is up to 0.1 eV per atom above the lowest, with another gap and another ranking of the magnetic orders. In our tests against measurement, r²SCAN bound trivalent americium too weakly, by about 0.8 eV for each Am atom, and tetravalent by 0.4. So it can make americium divalent where it really isn't.", "The ground state's moments on americium are the spins alone, without the orbital moments that spin–orbit coupling brings. In trivalent americium, the usual kind, the orbital moment cancels the spin, so americium may really have no moment.", "Without a U, r²SCAN can turn an insulating sulfide or selenide with moments into a metal, as r²SCAN did GaV₄S₈ in our tests, though most such metals had no gap in HSE06 either.", "r²SCAN can give a metal moments that are too large, or that the real one lacks, and can choose the wrong order."], "caution": "Some of these results are doubtful; see the notes after them.", "structure": {"cell": {"a": 20.11, "b": 3.849, "c": 14.922, "beta": 126.72}, "sites": [["Mn", "2a", 0, 0, 0], ["Mn", "4i", 0.1993, 0, 0.3805], ["Am", "4i", 0.2422, 0, 0.135], ["Sb", "4i", 0.1089, 0, 0.55], ["Sb", "4i", 0.4598, 0, 0.1814], ["S", "4i", 0.0585, 0, 0.1955], ["S", "4i", 0.1652, 0, 0.8947], ["S", "4i", 0.2584, 0, 0.7063], ["S", "4i", 0.3412, 0, 0.5487], ["S", "4i", 0.4014, 0, 0.9787], ["S", "4i", 0.4093, 0, 0.3509]], "relaxed_in": "r²SCAN", "starting_structure": "a guess, made by putting other elements into another crystal's structure, with its cell estimated from like compounds, by learned potentials and a fit to DFT's volumes"}, "values": {"band_gap_eV": 0.5, "gap_type": "indirect", "least_direct_gap_eV": 0.54, "band_gap_with_spin_orbit_eV": null}, "ground_state": {"method": "r²SCAN", "program": "our DFT code", "energy_above_hull_meV_per_atom": 17, "band_gap_eV": 0.0, "band_gap_with_spin_orbit_eV": 0.0, "magnetic_order": "antiferromagnetic", "kind_of_order_is_decided_in_this_method": false}, "notes_on_the_results": {"notes": ["HSE06's state is the lower of two that were found with the d or f orbitals filled differently, by 5 meV per atom.", "The structure was relaxed as a metal's, since r²SCAN leaves it no gap.", "The remaining notes are on the crystal's structure and ground state.", "One compound that might be among its lowest competing phases, Am₆Sb₆S₁₇ (structure by analogy, space group P2_12_12_1, with 116 atoms in its primitive cell), went uncalculated, so the energy above the hull may be too low.", "The magnetic order is undecided, since the lowest states are too close to rank with confidence.", "The ground state's Fermi level lies about 0.3 eV below a gap of about 0.9 eV, with 4 holes between them for every 42 atoms. r²SCAN puts the filled 5f levels of americium too high and the empty ones too low, which can close a gap.", "Spin–orbit coupling takes the ground state's density of states at the Fermi level from 0.43 to 0.52 per eV per atom."]}, "run_times": {"this_property": ["Our DFT code, HSE06 single point with band energies, 3 runs (42 atoms, 12 k-points, spin-polarised): from 50 min (bands at 7 k-points) to 2.6 h (bands at 3 k-points) on 32 vCPUs (Intel Xeon), summing to 4.2 h.", "Our DFT code, PBEsol+U single point, 2 runs (42 atoms, 12 k-points, spin-polarised): 36 s to 14 min each on 16 vCPUs (Intel Xeon).", "Our DFT code, PBEsol+U search for the lowest filling of the orbitals (42 atoms, 12 k-points, spin-polarised, light settings): 40 min on 16 vCPUs (Intel Xeon).", "Together these used 150 vCPU-hours."]}}